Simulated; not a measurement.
{"conductor": "Ru (hcp)", "grain_boundary": "asymmetric 53° boundary (12 -10 -2 3)/(-4 -6 10 13)", "guest": "C", "series": ["One C atom in each repeat of the asymmetric 53° boundary (12 -10 -2 3)/(-4 -6 10 13) of Ru (hcp)"], "method_of_the_energies": "Plane-wave PAW DFT in our DFT code, at 0 K, without vibrations or spin–orbit coupling. The periodic cell has 288 atoms, and two boundaries about 15 Å apart, which an inversion makes alike. r²SCAN relaxed its atoms (to 0.015 eV/Å, on a coarser mesh, and without the program's test for saddles) and its third vector. The energies are single points on a mesh of 16 k-points in the whole zone, in a single layer along the normal, with a Gaussian smearing of 0.15 eV extrapolated to none, and with the search for lower electronic states on. Those in PBEsol and RPBE are on r²SCAN's structures, scaled evenly to each method's own bulk volume. The plane waves fade out smoothly around 540 eV in r²SCAN, 510 eV in PBEsol and 510 eV in RPBE. The segregation energy is the cost of moving the guest to the boundary from the perfect crystal, so a negative one favours the boundary. In the perfect crystal the guest has the lowest of 3 forms that r²SCAN relaxed, in holes that a learned potential proposed or in an atom's place. That cell is fixed, and has 144 sites and 66 k-points. Any of the host's atoms that are gained or lost count at the bulk's energy. The clean boundary has the same cutoffs and k-points.", "method_of_the_resistance": "Landauer transmission at zero bias between two semi-infinite perfect crystals, from plane-wave PAW DFT in our DFT code, in r²SCAN, PBEsol and LAK (the meta-GGA of Lebeda, Aschebrock and Kümmel), all on one structure. The junction's potential comes from a slab of 432 atoms, with about 15 Å or more of each crystal, k-points that span 38 Å or more, a Gaussian smearing of 0.1 eV and no search for lower electronic states. Each crystal's potential comes from a bulk run of its own. The plane waves fade out smoothly around 540 eV in r²SCAN, 510 eV in PBEsol and 570 eV in LAK. The conductance per area, G, is averaged over the electrons' energies at 300 K, with the atoms at rest, and is summed over 42 inequivalent k-points in r²SCAN, on a fixed mesh of 10×8. With G₁ and G₂ the perfect crystals' ballistic conductances, the specific resistance is 1/G − (1/G₁ + 1/G₂)/2, a formula that takes the arriving electrons' directions to be randomised. 1 fΩ m² is 10⁻¹⁵ Ω m². The junction is one boundary of the periodic cell, cut midway to the next on each side, and not relaxed again. The program's second, refined self-consistent run was left out.", "structure_found_by": "The clean boundary is the lowest that r²SCAN relaxed after a search on learned potentials. The learned potential PET-MAD relaxed one C atom in each of 181 of the boundary's holes, which gave 123 unlike sites that lie within 4 Å of its plane and beside a disturbed atom. This series takes that potential's three lowest, and others spread evenly over its ranks. This one was number 24 from the lowest, and r²SCAN relaxed it, with no annealing. The guests repeat with the cell.", "tests": "For three lone O and C atoms at such boundaries in Ru and Cu, finer meshes at the boundary changed the segregation energy by at most 0.025 eV (2.5%). A finer sum over k-points, with 15 Å of each crystal in place of 11, changed the added resistance by at most 3% of itself. Thicker grains weren't tested with a guest. Without one, grains about 1.7 times as thick changed the resistance by 7% in MoSi2, by 4% in Cu and by under 2% in seven other conductors. On 15 ordered grain boundaries in 11 conductors, 25 Å of each crystal in the slab changed the resistance by at most 0.5%. As a second code, SIESTA with TBtrans repeated 21 of our smaller general boundaries and faults in PBEsol, on the same structures and by the same formula. Of those, 9 had guests, and all were drawn at random. Our DFT code's whole resistance differed from SIESTA's by a median 0.9%, and by at most 19%.", "lab_check": "We found no usable measurement of what a known amount of an impurity adds to a boundary's resistance. On elemental metals' clean boundaries this method missed its lab check, as in earlier studies, since real polycrystals resisted up to several times as much. These energies haven't been compared with measurements.", "geometry": {"chosen": "At random, from the boundaries with unlike planes on the two sides that fit a small periodic cell, are turned by over 15° and lie over 10° from a symmetric one. It stands for a general boundary, but isn't a draw from a real film's.", "lower grain": {"plane": "(12 -10 -2 3)", "along_x": "[-1 -4 5 -6]"}, "upper grain": {"plane": "(-4 -6 10 13)", "along_x": "[-1 -4 5 -6]"}, "disorientation_deg": 53, "that_smallest_equivalent_rotation's_axis_from_the_boundary's_normal_deg": 54, "largest_strain_of_either_grain_in_the_plane_percent": 0.12, "r²SCAN_lattice_constants_A": [2.704, 2.704, 4.262]}, "guests_per_nm2": 0.77, "segregation_energy_eV": {"r²SCAN": -0.81, "PBEsol": -0.79, "RPBE": -0.69}, "resistance": {"r²SCAN": {"specific_resistance_fOhm_m2": 0.805, "conductance_per_fOhm_m2": 0.6963, "perfect_crystal's_ballistic_conductance_per_fOhm_m2": {"lower grain": 1.47, "upper grain": 1.73}, "percent_of_channels_reflected": {"lower grain": 52.5, "upper grain": 59.6}, "percent_that_must_reflect_for_want_of_a_channel_at_the_same_wavevector_of_this_cell": {"lower grain": 0.0, "upper grain": 15.0}, "change_in_the_resistance_on_every_other_k_point_percent": 1.0}, "PBEsol": {"specific_resistance_fOhm_m2": 0.805, "conductance_per_fOhm_m2": 0.6951, "perfect_crystal's_ballistic_conductance_per_fOhm_m2": {"lower grain": 1.46, "upper grain": 1.72}, "percent_of_channels_reflected": {"lower grain": 52.4, "upper grain": 59.5}, "percent_that_must_reflect_for_want_of_a_channel_at_the_same_wavevector_of_this_cell": {"lower grain": 0.0, "upper grain": 15.0}, "change_in_the_resistance_on_every_other_k_point_percent": 0.7}, "LAK": {"specific_resistance_fOhm_m2": 0.815, "conductance_per_fOhm_m2": 0.6922, "perfect_crystal's_ballistic_conductance_per_fOhm_m2": {"lower grain": 1.47, "upper grain": 1.73}, "percent_of_channels_reflected": {"lower grain": 52.9, "upper grain": 60.0}, "percent_that_must_reflect_for_want_of_a_channel_at_the_same_wavevector_of_this_cell": {"lower grain": 0.0, "upper grain": 15.0}, "change_in_the_resistance_on_every_other_k_point_percent": 1.0}}, "its_range_across_methods_as_percent_of_their_mean": 1.2, "resistivity_that_one_such_boundary_across_a_line_every_10_nm_would_add_uOhm_cm": {"r²SCAN": 8.05, "PBEsol": 8.05, "LAK": 8.15}, "the_clean_boundary": {"r²SCAN_energy_J_m2": 2.04, "specific_resistance_fOhm_m2": {"r²SCAN": 0.787, "PBEsol": 0.787, "LAK": 0.795}}, "added_resistance": {"fOhm_m2": {"r²SCAN": 0.019, "PBEsol": 0.018, "LAK": 0.02}, "as_percent_of_the_clean": {"r²SCAN": 2.4, "PBEsol": 2.2, "LAK": 2.5}, "agreement": "Every method has the resistance rise.", "fOhm_m2_on_every_other_k_point": {"r²SCAN": 0.021, "PBEsol": 0.02, "LAK": 0.022}}, "the_boundary": {"about": "In r²SCAN, against the perfect crystal with as many atoms. An atom is disturbed if its dozen or so nearest neighbours lie, as a root mean square, over 0.26 Å from their places on either side. Those counts, the distances and the holes are of the host's atoms alone. A guest's neighbours reach to 1.25 times its shortest bond to another element, allowing for the atoms' sizes.", "guests": [{"height_over_the_boundary's_plane_A": -1.2, "neighbours_A": [["Ru", 1.95], ["Ru", 1.98], ["Ru", 2.02], ["Ru", 2.06], ["Ru", 2.1]], "Voronoi_volume_A3": 9.1, "Bader_charge_e": -0.81}], "the_guest_in_the_bulk": {"sort": "an added atom", "neighbours_A": [["Ru", 2.0], ["Ru", 2.0], ["Ru", 2.0], ["Ru", 2.0], ["Ru", 2.0], ["Ru", 2.0]], "Voronoi_volume_A3": 8.0, "Bader_charge_e": -0.9}, "farthest_that_a_host_atom_moved_A": 0.54, "with_the_guests": {"repeat's_area_A2": 129.8, "excess_volume_A3_per_A2": 0.28, "disturbed_atoms_per_nm2": 36.2, "thickness_of_their_layer_A": 6.2, "change_in_pairs_within_3.24_A_per_nm2": {"Ru–Ru": -16.9}, "shortest_distances_A": {"Ru–Ru": {"here": 2.32, "in_the_bulk": 2.64}}, "roomiest_hole's_distance_to_its_atoms_A": {"here": 2.17, "in_the_bulk": 1.89}}, "clean": {"repeat's_area_A2": 129.8, "excess_volume_A3_per_A2": 0.25, "disturbed_atoms_per_nm2": 33.9, "thickness_of_their_layer_A": 5.7, "change_in_pairs_within_3.24_A_per_nm2": {"Ru–Ru": -14.6}, "shortest_distances_A": {"Ru–Ru": {"here": 2.32, "in_the_bulk": 2.64}}, "roomiest_hole's_distance_to_its_atoms_A": {"here": 2.17, "in_the_bulk": 1.89}}}, "structure": {"repeat_in_the_plane_A": [[11.129, 0.0, 0.0], [1.6223, 11.665, 0.0]], "lower_crystal": {"fills_the_heights_below_A": 0.0, "vectors_A": [[11.129, 0.0, 0.0], [1.6223, 11.665, 0.0], [-1.6306, -4.7782, 0.208]], "atoms_A": [["Ru", 2.94, 4.907, -0.087], ["Ru", 1.634, 3.527, 1.751]]}, "atoms_between_A": [["Ru", 9.813, 6.755, 0.088], ["Ru", 1.307, 0.128, 0.119], ["Ru", 8.176, 1.98, 0.289], ["Ru", 1.296, 7.017, 0.344], ["Ru", 10.804, 2.24, 0.528], ["Ru", 8.18, 8.875, 0.53], ["Ru", 6.539, 4.091, 0.672], ["Ru", 10.788, 9.126, 0.753], ["Ru", 9.162, 4.346, 0.919], ["Ru", 6.525, 10.982, 0.925], ["Ru", 4.914, 6.177, 1.142], ["Ru", 9.147, 11.233, 1.193], ["Ru", 3.266, 1.403, 1.306], ["Ru", 7.541, 6.457, 1.365], ["Ru", 3.252, 8.324, 1.564], ["Ru", 5.869, 1.681, 1.579], ["Ru", 1.654, 3.52, 1.741], ["Ru", 5.876, 8.592, 1.782], ["Ru", 1.62, 10.41, 1.968], ["Ru", 4.278, 3.751, 1.969], ["Ru", 11.123, 5.638, 2.18], ["Ru", 4.236, 10.666, 2.246], ["Ru", 9.501, 0.846, 2.35], ["Ru", 2.6, 5.912, 2.421], ["Ru", 0.982, 1.106, 2.609], ["Ru", 9.517, 7.741, 2.628], ["Ru", 7.843, 2.961, 2.752], ["Ru", 12.11, 8.008, 2.866], ["Ru", 10.47, 3.241, 3.008], ["Ru", 7.848, 9.865, 3.045], ["Ru", 6.256, 5.08, 3.15], ["Ru", 10.466, 10.104, 3.272], ["Ru", 8.868, 5.29, 3.464], ["Ru", 4.568, 0.291, 3.466], ["Ru", 4.572, 7.223, 3.601], ["Ru", 7.159, 0.571, 3.621], ["Ru", 7.192, 7.495, 3.777], ["Ru", 2.935, 2.346, 3.796], ["Ru", 2.899, 9.262, 4.121], ["Ru", 5.6, 2.621, 4.128], ["Ru", 1.346, 4.49, 4.255], ["Ru", 5.544, 9.535, 4.33], ["Ru", 3.949, 4.809, 4.352], ["Ru", 12.378, 11.388, 4.401], ["Ru", 9.116, 1.881, 4.681], ["Ru", 10.893, 6.622, 4.718], ["Ru", 3.839, 11.625, 4.735], ["Ru", 2.311, 6.834, 4.953], ["Ru", 0.623, 2.101, 5.033], ["Ru", 9.161, 8.775, 5.101], ["C", 5.636, 4.199, 5.452], ["Ru", 7.463, 10.853, 5.534], ["Ru", 11.75, 9.029, 5.539], ["Ru", 10.215, 4.224, 5.597], ["Ru", 6.012, 6.137, 5.601], ["Ru", 8.55, 6.398, 5.659], ["Ru", 10.03, 11.161, 5.676], ["Ru", 7.58, 3.73, 5.746], ["Ru", 4.276, 8.022, 6.039], ["Ru", 4.102, 1.028, 6.04], ["Ru", 2.829, 3.277, 6.136], ["Ru", 7.034, 8.518, 6.585], ["Ru", 0.482, 0.315, 6.74], ["Ru", 3.873, 5.458, 6.841], ["Ru", 5.034, 10.285, 6.846], ["Ru", 1.295, 5.222, 6.887], ["Ru", 6.906, 1.234, 6.986], ["Ru", 5.219, 3.11, 7.021], ["Ru", 9.417, 1.786, 7.048], ["Ru", 2.471, 9.539, 7.302], ["Ru", 10.198, 6.247, 7.459], ["Ru", 11.28, 10.715, 7.773], ["Ru", 7.592, 5.849, 7.779], ["Ru", 8.623, 10.409, 7.858], ["Ru", 1.654, 2.313, 7.882], ["Ru", 5.376, 7.141, 8.106], ["Ru", 10.559, 3.759, 8.186], ["Ru", 2.69, 7.061, 8.233], ["Ru", 7.892, 3.408, 8.388], ["Ru", 4.771, 0.12, 8.394], ["Ru", 11.517, 8.255, 8.458], ["Ru", 3.738, 11.566, 8.622], ["Ru", 8.869, 7.979, 8.803], ["Ru", 5.58, 4.692, 8.91], ["Ru", 2.989, 4.398, 9.0], ["Ru", 10.874, 1.071, 9.088], ["Ru", 6.639, 9.279, 9.134], ["Ru", 8.29, 0.821, 9.199], ["Ru", 4.041, 9.005, 9.42], ["Ru", 0.788, 5.694, 9.453], ["Ru", 6.017, 2.118, 9.602], ["Ru", 9.288, 5.397, 9.728], ["Ru", 3.362, 1.899, 9.833], ["Ru", 1.783, 10.238, 9.836], ["Ru", 10.281, 9.944, 10.032], ["Ru", 6.98, 6.68, 10.115], ["Ru", 1.07, 3.138, 10.246], ["Ru", 4.319, 6.448, 10.324], ["Ru", 7.964, 11.219, 10.413], ["Ru", 9.563, 2.865, 10.488], ["Ru", 2.045, 7.712, 10.657], ["Ru", 5.362, 10.985, 10.691], ["Ru", 10.56, 7.434, 10.883], ["Ru", 7.29, 4.128, 10.903], ["Ru", 1.423, 0.582, 11.108], ["Ru", 4.681, 3.862, 11.136], ["Ru", 8.284, 8.696, 11.257], ["Ru", 9.941, 0.292, 11.343], ["Ru", 2.388, 5.123, 11.496], ["Ru", 5.659, 8.447, 11.53], ["Ru", 7.637, 1.565, 11.664], ["Ru", 10.904, 4.87, 11.767], ["Ru", 3.399, 9.692, 11.89], ["Ru", 5.025, 1.318, 11.938], ["Ru", 8.623, 6.142, 12.145], ["Ru", 11.883, 9.432, 12.15], ["Ru", 2.736, 2.578, 12.316], ["Ru", 5.997, 5.877, 12.388], ["Ru", 9.594, 10.685, 12.533], ["Ru", 11.238, 2.32, 12.572], ["Ru", 3.699, 7.147, 12.752], ["Ru", 6.989, 10.437, 12.759], ["Ru", 8.952, 3.574, 12.95], ["Ru", 1.081, 6.883, 12.987], ["Ru", 3.076, 0.032, 13.153], ["Ru", 6.326, 3.327, 13.2], ["Ru", 9.923, 8.148, 13.362], ["Ru", 2.068, 11.43, 13.402], ["Ru", 4.032, 4.591, 13.59], ["Ru", 7.302, 7.891, 13.605], ["Ru", 9.269, 1.036, 13.79], ["Ru", 1.433, 4.322, 13.816], ["Ru", 5.018, 9.149, 13.989], ["Ru", 6.668, 0.779, 14.012], ["Ru", 10.263, 5.591, 14.211], ["Ru", 2.397, 8.889, 14.233], ["Ru", 4.375, 2.038, 14.394], ["Ru", 7.646, 5.333, 14.449], ["Ru", 11.236, 10.146, 14.61], ["Ru", 1.75, 1.778, 14.647], ["Ru", 5.343, 6.596, 14.832], ["Ru", 8.619, 9.89, 14.858], ["Ru", 10.593, 3.043, 15.027], ["Ru", 2.725, 6.339, 15.069]], "upper_crystal": {"fills_the_heights_above_A": 15.15, "vectors_A": [[11.129, 0.0, 0.0], [1.6223, 11.665, 0.0], [-5.8868, -3.5539, 0.2078]], "atoms_A": [["Ru", 4.04, 4.588, 13.574], ["Ru", 2.734, 6.337, 15.064]]}}, "run_times": ["relaxations of the guest in the boundary's holes, on the learned potential PET-MAD (288 atoms): 882 s on 32 vCPUs (AMD EPYC).", "r²SCAN relaxation of the boundary with its guest, in our DFT code (288 atoms): 30 s on one H200.", "r²SCAN single points of the grains' perfect crystals, in our DFT code, 2 runs (2 atoms): 6 to 27 s each on one H200.", "r²SCAN relaxation of the clean boundary, in our DFT code (286 atoms): 12 s on one H200.", "relaxations of the guest in the perfect crystal's holes, on the learned potential PET-MAD (145 atoms): 63 s on 16 vCPUs (Intel Xeon).", "r²SCAN relaxation of the guest in the perfect crystal, in our DFT code, 3 runs (144 to 145 atoms): 190 to 307 s each on 16 vCPUs (AMD EPYC).", "r²SCAN single point of the perfect supercell, in our DFT code (144 atoms): 56 s on 16 vCPUs (AMD EPYC).", "r²SCAN single point of the guest in the perfect crystal, in our DFT code (145 atoms): 96 s on one H200.", "r²SCAN single point of the perfect supercell, in our DFT code (144 atoms): 72 s on one H200.", "PBEsol relaxation of the bulk, in our DFT code (2 atoms): 8 s on 16 vCPUs (AMD EPYC).", "PBEsol single point of the guest in the perfect crystal, in our DFT code (145 atoms): 54 s on one H200.", "PBEsol single point of the perfect supercell, in our DFT code (144 atoms): 40 s on one H200.", "RPBE relaxation of the bulk, in our DFT code (2 atoms): 9 s on 16 vCPUs (AMD EPYC).", "RPBE single point of the guest in the perfect crystal, in our DFT code (145 atoms): 67 s on one H200.", "RPBE single point of the perfect supercell, in our DFT code (144 atoms): 44 s on one H200.", "r²SCAN single point of the bicrystal with its guests, in our DFT code (288 atoms): 126 s on one H200.", "PBEsol single point of the bicrystal with its guests, in our DFT code (288 atoms): 60 s on one H200.", "PBEsol single points of the grains' perfect crystals, in our DFT code (2 atoms): 13 s on one H200.", "RPBE single point of the bicrystal with its guests, in our DFT code (288 atoms): 70 s on one H200.", "RPBE single points of the grains' perfect crystals, in our DFT code (2 atoms): 12 s on one H200.", "r²SCAN single point of the bicrystal, in our DFT code (286 atoms): 119 s on one H200.", "PBEsol single point of the bicrystal, in our DFT code (286 atoms): 53 s on one H200.", "RPBE single point of the bicrystal, in our DFT code (286 atoms): 68 s on one H200.", "r²SCAN transmission in our DFT code, 2 runs (431 to 432 atoms): 468 to 503 s each on one H200.", "PBEsol transmission in our DFT code, 2 runs (431 to 432 atoms): 419 to 440 s each on one H200.", "LAK transmission in our DFT code, 2 runs (431 to 432 atoms): 505 to 541 s each on one H200.", "r²SCAN relaxation of the boundary with its guests taken out again, in our DFT code (286 atoms): 22 s on one H200."]}